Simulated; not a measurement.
{"property": "core-level binding energies and their shifts (XPS)", "surface": "α-cristobalite SiO₂(101) with 4.9 single silanols per nm²", "species": "What this step leaves on the surface.", "step": "Co-reactant's ligand exchange, on α-cristobalite SiO₂(101) with 4.9 single silanols per nm²: first HfCp(NMe₂)₃ binds at O–H and loses NMe₂ as HNMe₂; and in this step NH₃ replaces the grafted group's NMe₂ with NH₂, releasing HNMe₂", "equation": "O–Hf(C₅H₅)(NMe₂)₂* + NH₃ → O–Hf(C₅H₅)(NH₂)(NMe₂)* + HNMe₂", "notation": "A star marks what is bound to the surface. The atoms before a grafted atom count the surface's hydrogens that its ligands have taken, and it may be bonded to more. Cp is cyclopentadienyl and NMe₂ is dimethylamido.", "molecules": ["HfCp(NMe₂)₃, (cyclopentadienyl)tris(dimethylamido)hafnium", "NH₃, ammonia", "HNMe₂, dimethylamine"], "structure_from": "r²SCAN+rVV10 in our DFT code relaxed it, after a search with a learned potential. In that functional the step's energy is -0.04 eV, where a negative one is downhill. That doesn't show that the step occurs, and the product may have lower forms.", "series": ["Core levels after a step on several surfaces: first HfCp(NMe₂)₃ binds at X–H and loses NMe₂ as HNMe₂; and in this step NH₃ replaces the grafted group's NMe₂ with NH₂, releasing HNMe₂, changing the surface", "Core levels after a step on α-cristobalite SiO₂(101) with 4.9 single silanols per nm²: first M(C₅H₅)(NMe₂)₃ binds at O–H and loses NMe₂ as HNMe₂; and in this step NH₃ replaces the grafted group's NMe₂ with NH₂, releasing HNMe₂, changing the central atom M", "Core levels after a step on α-cristobalite SiO₂(101) with 4.9 single silanols per nm²: first a precursor of Hf binds at O–H and loses NMe₂ as HNMe₂; and in this step NH₃ replaces the grafted group's NMe₂ with NH₂, releasing HNMe₂, changing the rest of the precursor", "Core levels after a step on α-cristobalite SiO₂(101) with 4.9 single silanols per nm²: first HfCp(NMe₂)₃ binds at O–H and loses NMe₂ as HNMe₂; and in this step NH₃ replaces the grafted group's L with NH₂, releasing HL, changing which ligand L reacts", "Core levels after a step on α-cristobalite SiO₂(101) with 4.9 single silanols per nm²: first HfCp(NMe₂)₃ binds at O–H and loses NMe₂ as HNMe₂; and in this step HY replaces the grafted group's NMe₂ with Y, releasing HNMe₂, changing the molecule HY"], "slab": "The slab was cut from the bulk crystal, with two sheets of tetrahedra. Its lowest layers are held at the bulk's places, and their cut bonds are capped with H. Its top was annealed with the learned potential PET-MAD-S 1.6, and r²SCAN+rVV10 then chose among several forms. Here its cell has 64 O, 32 Si, 28 H, Hf, 7 C and 2 N in all, on 1.63 nm², which makes 0.61 of the added species per nm².", "definition": "A binding energy is the energy that takes one electron out of that atom's core shell, with the other electrons relaxed and the nuclei held, as in the main line of an X-ray photoelectron spectrum (XPS). It counts from the clean face's vacuum level, with the substrate's own lines held where they are on the clean face, as spectra are aligned in practice. A measured spectrum counts from the sample's Fermi level, and so lies several eV lower, so it's the distances between the lines here, the substrate's included, that compare with one. A shift is this line less the other, so that a positive one is a higher binding energy. Its initial-state part is the change in the depth of the shell's Kohn–Sham level without a hole, and its final-state part is the rest, which is negative where the hole is better screened. Satellites, multiplets and vibrations are left out.", "method": "Plane-wave PAW DFT in VASP 6.6.1, in r²SCAN, HSE06 and PBEsol, all on that one structure, with a cutoff of 450 eV, real-space projectors, Gaussian smearing of 0.05 eV, the Γ point, and the Coulomb kernel cut off across the vacuum. The PAW files are O, Si_GW, H, Hf_sv_GW, C and N_GW. Each energy is the difference of two self-consistent total energies, with and without the hole (ΔSCF). The hole is spherical and has no spin, and the rest of the core is frozen. The runs have no spin. The electron leaves the slab. Our own classical correction turns the thin slab, with a hole in every cell, into a thick solid with one hole. It treats the hole as a charge in a layered dielectric (after Komsa and Pasquarello, Phys. Rev. Lett. 110, 095505, 2013), whose permittivity is the slab's own answer to a field in r²SCAN. With a hole the bands' fillings are held, with few or no empty bands, so VASP's warnings of too few bands and of their order are expected. The energy is minimised until a step gains under 3 meV, or for at most 16 steps (twice, if those still gain over 30), in PBEsol from the ground state's orbitals, and then in each other functional from the last one's. That aims at the state which grows out of the ground state, though where the hole pulls an empty level down, electrons can drift into it. Charges are Bader's, from critic2, and count the hole's own. They're only a rough guide to a shift, since a hole makes its atom's basin swell, and the border between two atoms of one element moves easily. So a species' gain of Bader electrons overstates what the hole draws from the slab, most of all where its atom is bonded to the surface. A bond here is a distance within about 0.4 Å of the sum of two covalent radii.", "scale": "The calculation gives only differences, so each functional is made to match one measured line of each element, which no shift depends on: Hf 4f7/2 at 14.2 eV from the Fermi level in hafnium (as given by the X-Ray Data Booklet), with HSE06 made to match r²SCAN on HfCl4 gas instead; N 1s at 405.52 eV in NH3 gas (as given by Jana and Herbert, 2023); C 1s at 290.84 eV in CH4 gas (as given by Wang and Chong, 2025); O 1s at 539.9 eV in H2O gas (as given by Ozaki et al., 2016); Si 2p3/2 at 107.1 eV in SiH4 gas (our estimate from the 107.3 eV that Ozaki et al., 2016 give for Si 2p, which we take for the doublet's centre). ", "known_errors": "Our lab check was on OH, water and small molecules on oxides, half of them on TiO₂. r²SCAN missed 14 measured shifts between two lines of one element in one sample by 0.30 eV on average, or 11% of their mean size (HSE06 by 0.31 eV and PBEsol by 0.29 eV), and by 1.1 at most, and had the right sign in 14 of the 14 of 0.2 eV or more. It missed 4 distances between lines of unlike elements by 0.34 eV on average, or 0.16% (HSE06 by 0.26 eV and PBEsol by 0.53 eV), and by 0.5 at most. That met our own marks. It had no case like this one, with such a species on this sort of substrate, so these values' errors may be larger. A transition metal's own line in a compound is less sure: r²SCAN missed 6 measured shifts of Ti, Cr, Fe and Co between gases by 0.45 eV on average, or 18% (HSE06 by 0.30 eV). The scale of Hf is set in a metallic crystal, and carries over to other materials less well. On such scales r²SCAN's binding energies of gases were off from measurements by -0.1 to +0.1 eV for Sn, -1.2 to -0.3 eV for Ti, -1.1 to -0.3 eV for Cr, +0.3 to +0.4 eV for Fe and +0.2 to +0.9 eV for Co (at most 0.3%), and no other element was tested. A distance between such a line and another element's has that error too, and shifts between like compounds should be surer. On the molecules by which we chose the PAW files, r²SCAN's shifts differed on average from those of all-electron PySCF, whose whole core relaxes, by 0.04 eV for Hf (2%; 3 molecules; 0.25 eV in the final-state part alone), 0.04 eV for N (1%; 8 molecules; 0.02 eV in the final-state part alone), 0.05 eV for C (1%; 10 molecules; 0.03 eV in the final-state part alone), 0.03 eV for O (2%; 8 molecules; 0.05 eV in the final-state part alone) and 0.18 eV for Si (7%; 6 molecules; 0.11 eV in the final-state part alone). In tests on a few insulators and semiconductors, a line moved by 0.03 eV on average and 0.16 at most with the holes twice as far apart, at the same coverage (21 holes, in PBEsol); by 0.03 eV on average and 0.10 at most with a thicker slab (9 holes, in PBEsol); by 0.01 eV on average and 0.08 at most with a finer k-mesh (15 holes, in PBEsol); by 0.03 eV on average and 0.13 at most with a cutoff of 600 eV and exact projectors (9 holes, in r²SCAN). Between our thin slabs of one compound, the distance of the substrate's own lines from each other varies by up to about 0.4 eV (0.7 in SrTiO₃). No shift of a surface species from a free molecule was checked against measurements, and such a one also has the error of the face's vacuum level. The lines are for this coverage, and include the field of the species in the other cells. In three PBEsol tests outside metals, a quarter of the coverage moved a line by 0.14 to 0.37 eV, or 14 to 27% of the species' change to the vacuum level. A line also depends on its structure: bonds 0.02 Å shorter moved one molecule's Hf 4f by 0.22 eV.", "doubts_on_the_structure": ["Each line's atom is described by its bonds in the structure that was used."], "substrate": {"about": "Its own lines are of a hole on one atom near the clean slab's middle, which is only 4 Å under its outermost atoms, moved by their initial-state shifts to the mean of that element's atoms there.", "binding_energy_eV": {"Si 2p3/2": {"r²SCAN": 108.64, "HSE06": 108.69, "PBEsol": 108.4}, "O 1s": {"r²SCAN": 537.97, "HSE06": 537.95, "PBEsol": 537.94}}, "electronic_permittivity_in_the_slab's_middle_in_r²SCAN": 2.2, "change_of_the_vacuum_level_from_the_clean_face's_in_r²SCAN_eV": -0.73}, "lines": [{"line": "Hf 4f7/2", "atom": "Hf1", "which_is": "Hf in C7H13HfN2, bonded to 2 N and 5 C, and to O of the surface", "atoms_like_it_with_itself": 1, "bond_lengths_ang": {"N": [2.03, 2.06], "C": [2.47, 2.48, 2.52, 2.53, 2.55], "surface O": [1.95]}, "height_over_the_clean_face's_outermost_heavy_atom_ang": 1.5, "binding_energy_eV": {"r²SCAN": 21.72, "HSE06": 21.66, "PBEsol": 21.42}, "shifts": [{"from": "free HfCp(NMe2)3's Hf bonded to 3 N and 5 C", "eV": {"r²SCAN": 1.28, "HSE06": 1.27, "PBEsol": 1.25}, "initial-state_part_in_r²SCAN_eV": 1.57, "final-state_part_in_r²SCAN_eV": -0.29}], "in_r²SCAN": {"bader_charge_without_and_with_the_hole_e": [2.37, 2.38], "species'_gain_of_bader_electrons_with_the_hole": 0.22, "correction_for_the_hole's_images_already_included_eV": 2.25}}, {"line": "N 1s", "atom": "N2", "which_is": "N in C7H13HfN2, bonded to 2 H and Hf", "atoms_like_it_with_itself": 1, "bond_lengths_ang": {"H": [1.01, 1.02], "Hf": [2.06]}, "hydrogen_bonds": ["accepted from O, 1.76 Å from the H"], "height_over_the_clean_face's_outermost_heavy_atom_ang": 1.7, "binding_energy_eV": {"r²SCAN": 403.8, "HSE06": 403.82, "PBEsol": 403.85}, "shifts": [{"from": "free NH3's N bonded to 3 H", "eV": {"r²SCAN": -1.72, "HSE06": -1.7, "PBEsol": -1.67}, "initial-state_part_in_r²SCAN_eV": 0.64, "final-state_part_in_r²SCAN_eV": -2.36}], "in_r²SCAN": {"bader_charge_without_and_with_the_hole_e": [-1.4, -1.32], "species'_gain_of_bader_electrons_with_the_hole": 0.15, "correction_for_the_hole's_images_already_included_eV": 2.23}}, {"line": "C 1s", "atom": "C3", "which_is": "C in C7H13HfN2, bonded to 3 H and N", "atoms_like_it_with_itself": 2, "bond_lengths_ang": {"H": [1.09, 1.1, 1.1], "N": [1.45]}, "height_over_the_clean_face's_outermost_heavy_atom_ang": 2.8, "binding_energy_eV": {"r²SCAN": 291.2, "HSE06": 291.22, "PBEsol": 291.16}, "shifts": [{"from": "free HfCp(NMe2)3's C bonded to 3 H and N", "eV": {"r²SCAN": 0.45, "HSE06": 0.45, "PBEsol": 0.43}, "initial-state_part_in_r²SCAN_eV": 0.85, "final-state_part_in_r²SCAN_eV": -0.4}], "in_r²SCAN": {"bader_charge_without_and_with_the_hole_e": [0.42, -0.75], "species'_gain_of_bader_electrons_with_the_hole": 0.1, "correction_for_the_hole's_images_already_included_eV": 2.32}}, {"line": "N 1s", "atom": "N4", "which_is": "N in C7H13HfN2, bonded to 2 C and Hf", "atoms_like_it_with_itself": 1, "bond_lengths_ang": {"C": [1.45, 1.46], "Hf": [2.03]}, "hydrogen_bonds": ["accepted from O, 2.13 Å from the H"], "height_over_the_clean_face's_outermost_heavy_atom_ang": 1.9, "binding_energy_eV": {"r²SCAN": 403.54, "HSE06": 403.6, "PBEsol": 403.73}, "shifts": [{"from": "free HfCp(NMe2)3's N bonded to 2 C and Hf (the mean of 3 such atoms, at 402.88 eV in r²SCAN, which lie from 402.71 to 402.98)", "eV": {"r²SCAN": 0.67, "HSE06": 0.73, "PBEsol": 0.65}, "initial-state_part_in_r²SCAN_eV": 1.2, "final-state_part_in_r²SCAN_eV": -0.53}], "in_r²SCAN": {"bader_charge_without_and_with_the_hole_e": [-1.28, -1.2], "species'_gain_of_bader_electrons_with_the_hole": 0.13, "correction_for_the_hole's_images_already_included_eV": 2.25}}, {"line": "C 1s", "atom": "C5", "which_is": "C in C7H13HfN2, bonded to H, 2 C and Hf", "atoms_like_it_with_itself": 5, "bond_lengths_ang": {"H": [1.08], "C": [1.42, 1.42], "Hf": [2.47]}, "height_over_the_clean_face's_outermost_heavy_atom_ang": 2.4, "binding_energy_eV": {"r²SCAN": 290.53, "HSE06": 290.64, "PBEsol": 290.57}, "shifts": [{"from": "free HfCp(NMe2)3's C bonded to H, 2 C and Hf", "eV": {"r²SCAN": 0.6, "HSE06": 0.61, "PBEsol": 0.59}, "initial-state_part_in_r²SCAN_eV": 1.03, "final-state_part_in_r²SCAN_eV": -0.43}], "in_r²SCAN": {"bader_charge_without_and_with_the_hole_e": [-0.19, -1.28], "species'_gain_of_bader_electrons_with_the_hole": 0.1, "range_of_the_like_atoms'_initial-state_shifts_from_this_one_eV": [-0.09, 0.03], "correction_for_the_hole's_images_already_included_eV": 2.3}}, {"line": "O 1s", "atom": "O6", "which_is": "surface O bonded to Si, and to Hf of the species", "atoms_like_it_with_itself": 1, "bond_lengths_ang": {"Si": [1.6], "species Hf": [1.95]}, "height_over_the_clean_face's_outermost_heavy_atom_ang": -0.4, "binding_energy_eV": {"r²SCAN": 536.75, "HSE06": 536.72, "PBEsol": 536.79}, "shifts": [{"from": "the substrate's own line", "eV": {"r²SCAN": -1.22, "HSE06": -1.24, "PBEsol": -1.15}, "initial-state_part_in_r²SCAN_eV": -0.51, "final-state_part_in_r²SCAN_eV": -0.71}], "in_r²SCAN": {"bader_charge_without_and_with_the_hole_e": [-1.47, -0.84], "correction_for_the_hole's_images_already_included_eV": 2.12}}], "agreement_of_the_functionals": {"shifts_whose_sign_they_agree_on": 6, "shifts_whose_sign_they_disagree_on": 0, "their_mean_span": "0.05 eV, or 5% of the shifts' mean size"}, "clean_face's_top_atoms'_binding_energies_in_r²SCAN_eV": ["O bonded to H and Si, 0.3 Å deep: 538.52", "O bonded to 2 Si, 1.3 Å deep: 538.13", "O bonded to 2 Si, 1.9 Å deep: 538.04", "O bonded to 2 Si, 2.9 Å deep: 537.98"], "structure": {"about": "In Å, with z along the outward normal. The atoms with lines are numbered, and the rest of the species and the slab's nearest atoms follow.", "cell_ang": [[12.857, 0.0, 0.0], [-2.052, 12.692, 0.0], [0.0, 0.0, 23.0]], "atoms": ["Hf1 0.00 0.00 0.00", "N2 1.03 1.78 0.14", "C3 2.56 -1.38 1.30", "N4 1.45 -1.38 0.36", "C5 -2.10 -0.99 0.85", "O6 -0.32 -0.29 -1.91", "C -2.49 0.29 0.36", "C -1.27 -0.80 1.98", "C -1.12 0.60 2.18", "C -1.87 1.26 1.18", "H -3.11 0.48 -0.50", "H -2.40 -1.94 0.42", "H -0.82 -1.58 2.57", "H -0.53 1.07 2.95", "H -1.95 2.33 1.05", "C 0.98 -2.73 0.07", "H 2.91 -0.37 1.48", "H 2.27 -1.83 2.26", "H 3.40 -1.97 0.90", "H 0.68 -3.26 0.99", "H 0.11 -2.72 -0.59", "H 1.75 -3.32 -0.43", "H 1.94 1.81 -0.32", "H 1.03 2.44 0.90", "Si -0.40 -0.94 -3.37", "H 0.01 2.75 -0.93", "H 2.73 -0.53 -1.12", "O 3.61 -3.48 -1.82", "O 3.39 0.14 -1.38", "O 0.18 0.13 -4.44", "O 0.48 -2.30 -3.42", "O -1.90 -1.39 -3.75", "H -2.79 2.93 -1.58", "O -0.65 3.29 -1.46", "O -3.72 2.88 -1.83", "O -3.22 0.82 -3.43", "O 2.14 1.53 -3.26", "H 4.52 -3.31 -1.54", "O -0.67 -4.66 -2.85", "Si 3.50 0.72 -2.88", "O 1.85 -4.47 -3.55", "O -4.38 -1.51 -2.84", "Si 0.98 1.54 -4.39", "Si 3.40 -4.10 -3.31", "Si 0.38 -3.86 -3.80", "Si -4.01 2.23 -3.30", "Si -3.37 -0.73 -3.84"]}, "run_times": ["the ground state of a slab in VASP, in PBEsol and then r²SCAN and then HSE06, with its answer to a field (134 atoms): 2,345 s on 16 vCPUs (AMD EPYC).", "a core hole of a slab in VASP, in PBEsol and then r²SCAN and then HSE06, 6 runs (134 atoms): 711 to 1,442 s each on 16 vCPUs (AMD EPYC, Intel Xeon)."]}